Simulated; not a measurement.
{"material": "amorphous SiO₂/largely crystalline HfO₂ with an oxide layer of 75% Ag and 25% Mo", "family": "dipole layers between amorphous silica and largely crystalline hafnia", "design": {"dopant": "Mo", "codopant": "Ag", "share": 75}, "added_cations_1e14_per_cm2": {"Ag": 5.44, "Mo": 1.81}, "method": "Learned potentials made this structure. NEP89 quenched the two films, and PET-MAD relaxed them, and then, with every mass set to 25 u, melted the middle of the stack at 5000 K, held it at 3200 K for 4.5 ps, cooled it to 1400 K in 9 ps and then to 100 K, and relaxed it. r²SCAN at 500 eV (PAW, Γ point, dipole correction) then relaxed it for up to 12 steps, towards 0.12 eV/Å. Atoms tagged 0 stayed where the potentials put them, and those tagged 2 moved as one body. The undoped stacks' and crystalline oxides' values were calculated beforehand in the DFT code, with the same PAW files. A threshold shift is the vacuum step of a blank, which is the same stack with a layer of HfO₂, less this stack's.", "check_against_measurements": "This method missed its check: for six elements, differences between mean shifts were 0.32 V off, where 0.25 was allowed and predicting no change gives 0.44. That supports a large change's direction, and not its size. The other quantities are unchecked. No measured shift was compared for Ag. No measured shift was compared for Mo.", "limits": "There is no silicon channel, gate metal or fixed charge, and the layer was put at the interface by hand. The potentials have no explicit long-range electrostatics. PET-MAD's energies favour large dipoles more than r²SCAN's do, so it probably exaggerates differences between layers. The slab's free faces can set its gap. The melt's height is fixed by an assumed volume for each oxide, which the added thickness mostly repeats.", "note": "This is one small glass. Its step scatters from glass to glass by 0.6 to 1.2 V, depending on the layer, so only the mean of many is a prediction. A state's shares are as the DFT code divides it among the atoms, and another division would give other shares.", "zero_of_the_shifts": "The blank only adds HfO₂ to HfO₂, which should shift nothing, yet its vacuum step lies 0.26 ± 0.05 V from that of the stack with no layer, for an unknown cause. So the zero of these shifts is unsure by about that much, and those from the blank were mostly more negative than the measured ones.", "threshold_shift_of_all_cells_V": {"mean": -0.892, "standard_error": 0.084, "cells": 124, "mean_from_the_stack_with_no_layer": -0.617}, "r2SCAN": {"vacuum_step_hafnia_less_silica_eV": -0.38, "slab_gap_eV": 1.576, "highest_filled_state_shares": {"Si": 0.01, "O": 0.52, "Hf": 0.03, "Mo": 0.0, "Ag": 0.44}, "lowest_empty_state_shares": {"Si": 0.02, "O": 0.37, "Hf": 0.01, "Mo": 0.59, "Ag": 0.02}, "threshold_shift_V": -1.533, "largest_force_left_eV_per_angstrom": 0.108, "dopants": {"Ag": {"effective_coordination_number": 2.43, "oxygen_bond_angstrom": 2.226, "share_of_its_oxygens_on_Si": 0.4, "share_of_its_oxygens_on_Hf": 0.7}, "Mo": {"effective_coordination_number": 4.4, "oxygen_bond_angstrom": 1.832, "share_of_its_oxygens_on_Si": 0.6, "share_of_its_oxygens_on_Hf": 0.2}}, "Si_O_Si_bridges": 43, "oxygens_on_one_Si": 10, "O_O_bonds": 0}, "structure_from_the_learned_potentials": {"cell_angstrom": [10.5, 10.5, 29.0], "elements": "Si Si O O O O Si Si O Si Si Si O O Si O O O O O Si Si Si O Si Si O O Si Si O Si O O O O O Si Si O O O O O O O O O O O Si O Si O O O Si O O O Si O O O O O O O O Si Si O O O O O O O O Hf Hf O Hf Hf O O Hf O O Hf Hf O O O Hf O O O O O O O Hf O O Hf Hf Hf Hf O O Hf Hf O O O Hf Hf O O O O O O Hf O O Hf Hf O O O O Hf O O Hf O O O Hf O Hf O O Mo O Ag Ag O O O Mo Ag Ag O O O Ag Ag O", "tags": "01010001011101111101010101100000111011110001101110110101101000011001101012222211222222211221121212121111111222211221222111212212121221111122111111111111111111111", "positions_angstrom": [[0.085, 1.847, 6.256], [1.037, 8.16, 9.276], [5.733, 1.923, 8.919], [1.361, 3.484, 11.616], [9.48, 2.924, 5.625], [9.494, 8.159, 6.196], [8.336, 3.964, 6.252], [0.995, 10.479, 11.413], [6.788, 7.422, 5.966], [2.649, 2.635, 11.081], [6.984, 1.67, 9.942], [4.664, 4.193, 12.672], [6.843, 3.628, 5.677], [2.76, 7.245, 11.83], [4.301, 6.974, 11.287], [4.171, 4.389, 14.186], [7.891, 6.89, 10.928], [9.851, 0.296, 11.52], [8.656, 5.58, 6.148], [0.668, 7.911, 13.431], [0.212, 9.227, 6.547], [10.427, 4.224, 11.407], [4.4, 2.756, 8.524], [7.53, 2.077, 13.676], [8.275, 7.118, 6.628], [8.75, 7.539, 9.691], [1.98, 1.159, 10.84], [4.267, 8.167, 5.185], [3.259, 9.254, 5.935], [3.869, 7.798, 8.303], [1.657, 8.867, 5.824], [5.261, 3.991, 5.938], [6.308, 4.168, 12.857], [9.141, 3.874, 12.451], [1.257, 9.132, 10.559], [4.216, 2.88, 5.313], [5.538, 7.676, 12.106], [1.983, 1.926, 16.285], [7.184, 7.563, 12.284], [3.389, 3.168, 9.722], [1.594, 2.156, 5.707], [10.28, 0.24, 6.06], [2.362, 7.375, 8.731], [4.566, 7.598, 9.784], [1.528, 10.273, 12.92], [8.092, 7.309, 8.248], [7.04, 0.358, 10.894], [4.429, 5.36, 11.534], [8.388, 1.5, 9.151], [3.715, 9.208, 7.506], [7.569, 3.189, 12.518], [8.725, 9.136, 9.9], [5.203, 6.975, 5.864], [7.416, 6.798, 13.666], [8.313, 3.641, 7.832], [7.936, 9.04, 12.414], [8.415, 10.022, 11.199], [0.012, 2.103, 7.858], [10.327, 7.107, 9.592], [4.516, 6.73, 7.304], [3.172, 1.799, 5.984], [5.078, 5.465, 5.238], [3.427, 1.845, 7.595], [0.348, 5.769, 11.813], [9.888, 3.71, 9.946], [3.462, 0.288, 5.428], [4.916, 3.97, 7.551], [3.89, 2.822, 12.14], [7.198, 2.898, 10.958], [9.313, 2.744, 8.726], [1.427, 6.712, 12.653], [0.502, 9.185, 8.166], [8.604, 0.697, 18.124], [4.407, 4.182, 22.002], [1.93, 2.426, 23.76], [4.739, 5.932, 23.814], [9.989, 2.424, 23.815], [1.93, 5.929, 23.761], [3.077, 2.443, 20.096], [9.531, 5.924, 18.295], [3.296, 9.428, 22.287], [7.179, 9.43, 23.759], [5.884, 7.678, 23.389], [0.633, 4.174, 23.39], [4.407, 0.68, 22.003], [1.879, 7.679, 21.801], [0.632, 7.675, 23.388], [1.304, 5.963, 16.295], [0.944, 1.681, 17.557], [0.635, 0.675, 23.39], [8.547, 9.427, 22.287], [1.603, 0.723, 15.258], [5.724, 5.871, 19.86], [9.659, 0.676, 22.002], [4.305, 2.386, 18.39], [7.129, 7.675, 21.802], [2.342, 8.67, 15.41], [1.93, 9.427, 23.76], [0.142, 7.682, 18.118], [7.181, 5.93, 23.761], [1.636, 3.398, 15.564], [3.008, 9.417, 20.212], [6.858, 4.136, 19.684], [5.495, 4.126, 18.001], [3.123, 0.524, 18.299], [1.584, 7.716, 19.641], [1.622, 4.252, 19.679], [3.296, 5.931, 22.287], [5.882, 0.678, 23.389], [4.738, 9.428, 23.814], [7.177, 2.427, 23.759], [4.34, 9.393, 18.622], [9.4, 9.295, 18.38], [9.99, 5.925, 23.812], [1.879, 4.178, 21.804], [3.0, 7.732, 18.255], [8.546, 2.425, 22.288], [8.546, 5.926, 22.287], [4.736, 2.431, 23.815], [5.791, 9.422, 20.012], [0.495, 2.411, 20.012], [0.508, 9.674, 19.554], [9.657, 4.174, 22.003], [8.307, 2.361, 20.162], [3.296, 2.43, 22.287], [7.129, 0.677, 21.803], [8.936, 5.782, 16.35], [5.881, 4.179, 23.39], [9.637, 2.514, 18.539], [7.127, 4.179, 21.804], [8.228, 3.966, 18.226], [1.879, 0.68, 21.802], [9.658, 7.677, 22.0], [6.843, 7.618, 19.66], [8.267, 5.931, 20.021], [3.026, 5.941, 20.124], [6.965, 0.683, 19.63], [5.795, 2.39, 19.876], [4.408, 7.68, 22.0], [9.989, 9.425, 23.814], [1.747, 0.772, 19.698], [0.52, 5.977, 19.898], [4.228, 5.952, 18.419], [5.603, 0.602, 18.093], [3.604, 2.132, 16.435], [1.125, 9.501, 14.601], [5.456, 7.69, 18.116], [8.534, 7.792, 15.38], [8.701, 0.512, 14.547], [2.02, 5.69, 13.789], [0.198, 4.225, 18.177], [8.125, 7.765, 18.096], [2.464, 5.072, 15.469], [5.588, 6.392, 14.798], [9.223, 4.895, 14.473], [2.978, 4.207, 18.187], [3.936, 5.843, 16.252], [10.023, 9.523, 15.51], [6.979, 4.718, 16.393], [5.544, 2.525, 15.068], [8.319, 9.401, 20.088]]}, "structure_after_r2SCAN": {"cell_angstrom": [10.5, 10.5, 29.0], "elements": "Si Si O O O O Si Si O Si Si Si O O Si O O O O O Si Si Si O Si Si O O Si Si O Si O O O O O Si Si O O O O O O O O O O O Si O Si O O O Si O O O Si O O O O O O O O Si Si O O O O O O O O Hf Hf O Hf Hf O O Hf O O Hf Hf O O O Hf O O O O O O O Hf O O Hf Hf Hf Hf O O Hf Hf O O O Hf Hf O O O O O O Hf O O Hf Hf O O O O Hf O O Hf O O O Hf O Hf O O Mo O Ag Ag O O O Mo Ag Ag O O O Ag Ag O", "tags": "01010001011101111101010101100000111011110001101110110101101000011001101012222211222222211221121212121111111222211221222111212212121221111122111111111111111111111", "positions_angstrom": [[0.085, 1.847, 6.256], [1.052, 8.163, 9.272], [5.733, 1.923, 8.919], [1.439, 3.432, 11.602], [9.48, 2.924, 5.625], [9.494, 8.159, 6.196], [8.336, 3.964, 6.252], [1.03, 10.498, 11.353], [6.788, 7.422, 5.966], [2.733, 2.611, 11.07], [7.002, 1.664, 9.905], [4.818, 4.176, 12.59], [6.843, 3.628, 5.677], [2.911, 7.168, 11.834], [4.437, 6.953, 11.26], [4.308, 4.444, 14.065], [7.968, 6.892, 10.894], [9.896, 0.363, 11.375], [8.656, 5.58, 6.148], [0.838, 7.872, 13.374], [0.212, 9.227, 6.547], [10.544, 4.214, 11.345], [4.4, 2.756, 8.524], [7.774, 1.936, 13.509], [8.275, 7.118, 6.628], [8.789, 7.556, 9.662], [2.084, 1.132, 10.804], [4.267, 8.167, 5.185], [3.259, 9.254, 5.935], [3.869, 7.798, 8.303], [1.657, 8.867, 5.824], [5.261, 3.991, 5.938], [6.454, 4.073, 12.854], [9.256, 3.859, 12.366], [1.306, 9.125, 10.546], [4.216, 2.88, 5.313], [5.667, 7.679, 12.074], [2.543, 1.815, 16.016], [7.31, 7.595, 12.237], [3.4, 3.202, 9.703], [1.594, 2.156, 5.707], [10.28, 0.24, 6.06], [2.362, 7.375, 8.731], [4.608, 7.619, 9.76], [1.447, 10.308, 12.879], [8.092, 7.309, 8.248], [7.06, 0.36, 10.859], [4.654, 5.336, 11.435], [8.392, 1.479, 9.093], [3.715, 9.208, 7.506], [7.723, 3.141, 12.441], [8.745, 9.154, 9.843], [5.203, 6.975, 5.864], [7.668, 6.813, 13.576], [8.313, 3.641, 7.832], [8.035, 9.081, 12.364], [8.468, 10.062, 11.134], [0.012, 2.103, 7.858], [10.351, 7.104, 9.564], [4.516, 6.73, 7.304], [3.172, 1.799, 5.984], [5.078, 5.465, 5.238], [3.427, 1.845, 7.595], [0.491, 5.746, 11.744], [9.963, 3.704, 9.9], [3.462, 0.288, 5.428], [4.916, 3.97, 7.551], [4.021, 2.804, 12.074], [7.297, 2.905, 10.886], [9.313, 2.744, 8.726], [1.591, 6.61, 12.668], [0.502, 9.185, 8.166], [9.162, 0.728, 17.72], [5.077, 4.186, 21.608], [2.601, 2.431, 23.366], [5.41, 5.936, 23.42], [10.66, 2.429, 23.42], [2.601, 5.934, 23.367], [3.722, 2.486, 19.664], [10.208, 5.942, 17.858], [3.967, 9.433, 21.893], [7.85, 9.435, 23.364], [6.555, 7.682, 22.994], [1.303, 4.178, 22.996], [5.077, 0.684, 21.609], [2.55, 7.684, 21.407], [1.302, 7.68, 22.994], [1.671, 5.863, 16.269], [1.534, 1.59, 17.318], [1.306, 0.679, 22.996], [9.218, 9.432, 21.893], [2.17, 0.539, 15.098], [6.391, 5.902, 19.477], [10.33, 0.68, 21.608], [4.96, 2.35, 18.017], [7.8, 7.68, 21.407], [2.711, 8.49, 15.128], [2.601, 9.431, 23.366], [0.742, 7.716, 17.795], [7.851, 5.935, 23.367], [2.06, 3.266, 15.373], [3.653, 9.442, 19.833], [7.48, 4.149, 19.288], [6.018, 4.147, 17.681], [3.741, 0.514, 17.905], [2.19, 7.759, 19.285], [2.233, 4.243, 19.297], [3.966, 5.935, 21.893], [6.552, 0.682, 22.995], [5.409, 9.432, 23.42], [7.848, 2.431, 23.365], [4.958, 9.394, 18.248], [10.067, 9.357, 17.933], [10.66, 5.93, 23.418], [2.55, 4.182, 21.41], [3.607, 7.76, 17.922], [9.216, 2.429, 21.894], [9.217, 5.93, 21.893], [5.407, 2.436, 23.421], [6.426, 9.431, 19.614], [1.12, 2.412, 19.686], [1.143, 9.701, 19.182], [10.327, 4.178, 21.609], [8.937, 2.365, 19.8], [3.967, 2.435, 21.893], [7.8, 0.682, 21.409], [9.39, 5.846, 16.062], [6.552, 4.184, 22.996], [10.22, 2.491, 18.207], [7.797, 4.184, 21.41], [8.744, 3.847, 17.771], [2.55, 0.685, 21.408], [10.328, 7.681, 21.606], [7.5, 7.643, 19.267], [8.93, 5.949, 19.561], [3.698, 5.869, 19.74], [7.607, 0.673, 19.248], [6.434, 2.382, 19.489], [5.078, 7.684, 21.606], [10.66, 9.43, 23.42], [2.365, 0.788, 19.32], [1.201, 5.986, 19.508], [4.846, 5.97, 18.07], [6.228, 0.617, 17.692], [4.174, 2.088, 16.059], [1.424, 9.378, 14.524], [6.072, 7.688, 17.724], [8.344, 7.868, 15.43], [8.93, 0.434, 14.646], [2.089, 5.574, 13.792], [0.732, 4.185, 17.884], [8.708, 7.91, 17.651], [2.856, 4.977, 15.448], [5.949, 6.402, 14.752], [9.589, 4.944, 14.258], [3.45, 4.237, 17.637], [4.316, 5.974, 16.01], [10.442, 9.521, 15.635], [7.464, 4.363, 15.888], [5.936, 2.044, 14.784], [8.965, 9.427, 19.695]]}, "run_times": ["melt and quench of 2 cells with the learned potential PET-MAD, 64 runs (161 atoms): 1,907 to 6,423 s each on 4 vCPUs (AMD EPYC, Intel Xeon).", "r²SCAN relaxation, 124 runs (161 atoms): 119 to 1,151 s each on 16 vCPUs (AMD EPYC, Intel Xeon).", "HSE06 single point, 4 runs (161 atoms): 482 to 932 s each on 16 vCPUs (AMD EPYC, Intel Xeon)."]}